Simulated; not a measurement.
{"formula": "C4H8Li2O8", "space_group": "P-1", "property": "Seebeck coefficient against doping and temperature", "of": {"carriers": "holes"}, "method": {"name": "Boltzmann equation at a constant relaxation time, on HSE06's bands with spin–orbit coupling, as our own script fitted them to its levels and r²SCAN's", "program": "The DFT code and BoltzTraP2 26.3.1", "known_error": "In our only tests with gaps over 1 eV in r²SCAN, on three oxides and TiCoSb, whose gaps reach 2.2 eV, it fell short of all 14 measured coefficients, typically by a third. Our checks add no k-points between the lines that a note describes, so a value can occasionally be off by several times what they show, above all where many bands cross near an edge, as in a supercell."}, "notes": ["Each mass is that of one parabolic band with as many holes and the same conductivity or Seebeck coefficient.", "While one sign of carrier conducts, the coefficient depends on how the relaxation time changes with energy, and not on its length. The second set of values has scattering in proportion to the density of states, which in doped crystals missed measurements by more, nearly always falling short, and sometimes had the wrong sign.", "The highest power factor is sought among the dopings of 10¹⁷ to 10²¹ per cm³ that give the coefficient the carriers' own sign, and leave the Fermi level within 0.5 eV of the gap.", "Doping only moves the Fermi level in the static crystal's bands, which is crude at 10²¹ per cm³. Phonon drag and polarons are left out, and whether the crystal can be so doped or so heated isn't calculated.", "The remaining notes are on the crystal's structure and ground state.", "The gap in r²SCAN+rVV10 is typically 20 to 30% too narrow, by our tests."], "caution": "Some of these results are doubtful; see the notes after them.", "structure": {"cell": {"a": 6.07, "b": 7.18, "c": 8.918, "alpha": 103.93, "beta": 91.16, "gamma": 100.55}, "sites": [["Li", "2i", 0.1472, 0.3957, 0.395], ["Li", "2i", 0.1608, 0.0025, 0.7727], ["H", "2i", 0.0984, 0.2337, 0.1085], ["H", "2i", 0.1371, 0.7062, 0.8523], ["H", "2i", 0.1344, 0.5829, 0.1282], ["H", "2i", 0.2226, 0.1633, 0.5191], ["H", "2i", 0.2565, 0.9187, 0.1267], ["H", "2i", 0.4497, 0.3071, 0.5526], ["H", "2i", 0.4684, 0.4872, 0.1985], ["H", "2i", 0.4582, 0.0728, 0.3495], ["C", "2i", 0.1028, 0.7469, 0.3566], ["C", "2i", 0.2496, 0.6754, 0.2253], ["C", "2i", 0.3807, 0.8447, 0.1669], ["C", "2i", 0.4948, 0.2369, 0.9741], ["O", "2i", 0.0096, 0.1282, 0.6586], ["O", "2i", 0.0128, 0.7554, 0.812], ["O", "2i", 0.1002, 0.6702, 0.4693], ["O", "2i", 0.2851, 0.1837, 0.9679], ["O", "2i", 0.3381, 0.2349, 0.4668], ["O", "2i", 0.3872, 0.5641, 0.2811], ["O", "2i", 0.3858, 0.6446, 0.9132], ["O", "2i", 0.4654, 0.0236, 0.7185]], "relaxed_in": "r²SCAN+rVV10", "starting_structure": "a measured one from the Crystallography Open Database"}, "values": {"net_doping_per_cm3": [1e+18, 1e+19, 1e+20, 1e+21], "seebeck_coefficient_microvolt_per_K": {"300 K": [747, 549, 350, 148], "600 K": [774, 575, 376, 170], "900 K": [790, 592, 393, 189]}, "seebeck_coefficient_with_scattering_by_density_of_states_microvolt_per_K": {"300 K": [765, 567, 370, 175], "600 K": [790, 592, 392, 185], "900 K": [796, 598, 398, 192]}, "seebeck_coefficient_by_axis_microvolt_per_K": {"best conducting": {"300 K": [749, 551, 352, 149], "600 K": [774, 575, 376, 169], "900 K": [789, 590, 391, 187]}, "second": {"300 K": [709, 511, 311, 108], "600 K": [760, 562, 363, 166], "900 K": [804, 606, 408, 213]}, "third": {"300 K": [null, null, null, null], "600 K": [null, null, null, null], "900 K": [null, null, null, null]}}, "conductivity_over_relaxation_time_1e18_per_ohm_m_s": {"300 K": [0.0089, 0.089, 0.89, 8.7], "600 K": [0.0077, 0.077, 0.77, 7.3], "900 K": [0.0062, 0.062, 0.62, 5.7]}, "conductivity_over_relaxation_time_by_axis_1e18_per_ohm_m_s": {"best conducting": {"300 K": [0.025, 0.25, 2.5, 25], "600 K": [0.022, 0.22, 2.2, 21], "900 K": [0.018, 0.18, 1.8, 16]}, "second": {"300 K": [0.0011, 0.011, 0.11, 0.85], "600 K": [0.00074, 0.0074, 0.073, 0.64], "900 K": [0.0006, 0.006, 0.059, 0.55]}, "third": {"300 K": [null, null, null, null], "600 K": [null, null, null, null], "900 K": [null, null, null, null]}}, "fermi_level_below_the_valence_band_top_eV": {"300 K": [-0.17, -0.11, -0.05, 0.02], "600 K": [-0.38, -0.26, -0.14, 0.0], "900 K": [-0.6, -0.42, -0.24, -0.05]}, "conductivity_mass_in_electron_masses": {"300 K": [3.2, 3.2, 3.2, 3.3], "600 K": [3.7, 3.7, 3.7, 3.9], "900 K": [4.5, 4.5, 4.6, 4.9]}, "seebeck_mass_in_electron_masses": {"300 K": [7.1, 7.1, 7.0, 6.0], "600 K": [4.4, 4.4, 4.3, 3.7], "900 K": [3.3, 3.3, 3.3, 2.9]}, "highest_power_factor_over_relaxation_time_1e10_W_per_m_K2_s": {"300 K": 20, "600 K": 21, "900 K": 21}, "doping_at_that_power_factor_per_cm3": {"300 K": 7e+20, "600 K": 8e+20, "900 K": 9e+20}, "seebeck_coefficient_at_that_power_factor_microvolt_per_K": {"300 K": 182, "600 K": 195, "900 K": 200}, "gap_of_these_bands_eV": 6.45}, "ground_state": {"method": "r²SCAN+rVV10", "program": "dft", "energy_above_hull_meV_per_atom": 91, "magnetic_order": "none"}, "notes_on_the_results": {"notes": ["The bands are r²SCAN's, corrected by a fit to HSE06's own levels at 37 k-points. Near the edges the fit misses a point that is left out of it by about 4 meV, on average.", "The bands have a gap of 6.45 eV, against a gap of 5.17 eV in r²SCAN with spin–orbit coupling.", "Within 0.3 eV of their top, the valence bands have maxima at Γ (one valley), at the zone-boundary point k = (0, 0, 0.5) (one valley, 0.21 eV lower) and at a point near k = (−0.23, 0.02, 0.25) (2 valleys, 0.23 eV lower). Here k is in the reciprocal axes of the conventional cell. Valleys with a barrier of under 15 meV between them count as one. Where two bands cross, the interpolation can make the crossing look like a valley.", "The sums count the calculated bands' states within 1.2 eV of the band edges, with BoltzTraP2's limit on the Fermi function's argument (fd._FD_XMAX) set to 60. For the second set, our script finds the mean squared velocity at each energy in bins of 0.005 meV, on up to eight randomly shifted k-meshes.", "BoltzTraP2 interpolated the bands from 964 k-points that symmetry leaves distinct, and misses further points near the edges by about 1 meV. The crystal's lattice planes lie up to 8.6 Å apart, so each k-point near a band edge was put on a line of 16 across the zone, at right angles to those planes. As a check, the sums were repeated with lines of half as many, and with a Fourier series that is smoother from one line to the next, each time with other random shifts. That changes the given tables of Seebeck coefficients and conductivities by 5% or less, with a coefficient's size taken as at least 86 μV/K and at most 500. Any that it changes by over 5%, or doesn't give, is null, as is an axis's coefficient wherever its conductivity is. So is any mass or power factor that rests on one, or itself changes by over 10%, or whose best doping isn't settled. The values along an axis are null wherever it conducts under 2% as well as the best, since the fit's errors of a few meV can exceed the bands' own dispersion along it.", "The values without an axis are for grains of all orientations side by side. In so low a symmetry the axes are the conductivity's principal ones, which are found anew at each doping and temperature. It can conduct under 5% as well along the second and along the third as it does at best, so the coefficient there is of little use."]}, "run_times": {"this_property": ["r²SCAN single point, 2 runs (44 atoms): 9 s (36 k-points) and 15 s (120 k-points) on 16 vCPUs (AMD EPYC).", "r²SCAN single point with band energies, 3 runs (44 atoms, 36 k-points): from 9 s (bands at 15 k-points) to 19 s (bands at 103 k-points) on 16 vCPUs (AMD EPYC), summing to 41 s.", "r²SCAN+SOC single point with band energies, 7 runs (44 atoms, 36 k-points): from 14 s (bands at 7 k-points) to 81 s (bands at 75 k-points) on 16 vCPUs, summing to 5.8 min.", "Gaussian-process model of a hybrid's correction to the bands, 3 runs: 2 to 3 s each on 4 vCPUs (AMD EPYC), summing to 7 s.", "HSE06+SOC single point with band energies, 3 runs (44 atoms, 12 k-points, light settings): from 61 s (bands at 12 k-points) to 2.0 min (bands at 9 k-points) on 32 vCPUs, summing to 4.2 min.", "r²SCAN+SOC single point with band energies, 7 runs (44 atoms, 36 k-points): from 50 s to 7.2 min (both of those: bands at 92 k-points) on 16 vCPUs (Intel Xeon), summing to 18 min.", "BoltzTraP2, band interpolation and Boltzmann transport, 3 runs (44 atoms, 17 bands): from 18 s (484 irreducible k-points) to 25 s (964 irreducible k-points) on 4 vCPUs (AMD EPYC), summing to 65 s.", "BoltzTraP2, band interpolation and search for valleys (44 atoms, 17 bands, 330 irreducible k-points): 2 s on 4 vCPUs (AMD EPYC).", "Together these used 8.8 vCPU-hours."]}}